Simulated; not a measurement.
{"formula": "Sc4Rh2CuAg", "space_group": "R-3m", "property": "optical response and colour of a metal", "method": {"name": "r²SCAN", "program": "dft", "known_error": "In our tests on 21 metals, its reflectance near 633 nm missed the measured one by 4 percentage points in the median, but by 19 to 28 in copper, TiN and AuAl₂, and in an earlier test by 38 in VN."}, "notes": ["The spectrum is that of independent particles, without local fields or spin–orbit coupling. The free electrons' damping isn't calculated, but taken as 0.1 eV. The transitions between bands are smeared by 0.1 eV, and their lifetimes, which would smooth peaks and dips, are left out.", "A reflectance is a flat surface's at normal incidence, and the colour is that of its mirror reflection in daylight. They and ε are means over polarisations. The film is free-standing and has that mean ε, and the sunlight is AM1.5G. The sphere is far smaller than the wavelength, and a value for a range is a mean over photon energy. The dip is the lowest clear local minimum from 390 to 750 nm, and its place is only rough.", "The lowest plasmon is taken as the first energy at which ε₁ rises through zero with an ε₂ under 2, or under 5 if that zero is sharp. The strongest peak of energy loss can lie far higher. Over 8 eV ε₁ often grazes zero, so the plasmon can be many eV wide, and another zero could have counted. Its energy hasn't been tested against measurement."], "structure": {"cell": {"a": 4.617, "c": 22.693}, "sites": [["Sc", "6c", 0, 0, 0.1218], ["Sc", "6c", 0, 0, 0.3723], ["Rh", "6c", 0, 0, 0.2502], ["Cu", "3a", 0, 0, 0], ["Ag", "3b", 0, 0, 0.5]], "relaxed_in": "r²SCAN", "starting_structure": "a calculated one from the Alexandria database"}, "values": {"unscreened_plasma_energy_of_free_electrons_eV": 5.35, "polarisation_of_plasmon_and_onset": "none, as they are those of the mean ε", "lowest_plasmon_eV": 12.39, "interband_onset_eV": null, "reflectance_percent": {"450 nm": 32, "550 nm": 42, "633 nm": 46, "650 nm": 46}, "permittivity_at_633_nm": {"ε1": -1.7, "ε2": 9.4}, "dip_in_reflectance": {"wavelength_nm": 480, "reflectance_percent": 30}, "interband_ε2": {"0.5 eV": 90, "0.75 eV": 28, "1 eV": 15, "1.25 eV": 11, "1.5 eV": 8.3, "2 eV": 9.2, "3 eV": 9.5, "5 eV": 11}, "plasmonic_quality_−ε1/ε2_at_633_nm": 0.18, "colour_CIELAB": {"L*": 70, "a*": 4, "b*": 11, "C*": 12}, "sunlight_absorbed_by_an_opaque_piece_percent": 41, "daylight_through_a_10_nm_film_percent": 46, "width_of_hyperbolic_range_eV": 0.0, "absorption_of_a_small_sphere_in_water_um2_per_um3": {"400 to 700 nm": 22, "700 to 1350 nm": 8.7}, "mean_interband_ε2_from_800_to_2500_nm": 24}, "ground_state": {"method": "r²SCAN", "program": "dft", "energy_above_hull_meV_per_atom": 32, "magnetic_order": "none"}, "notes_on_the_results": {"notes": ["The free electrons' plasma energy is 5.35 eV (5.3 across c and 5.4 along c). The mean ε₁ first rises through zero at 2.36 eV, but with an ε₂ of 7.2 that is too damped to count as a plasmon. The lowest zero that is sharp, or has little loss, is the plasmon at 12.39 eV.", "Up to 8 eV, the mean ε₂ of the transitions between bands has a local peak of 14 at 4.6 eV. It is already over 1 at 0.3 eV, the lowest energy that is looked at, so no onset is given. A clear window, in which it stays under 1 just above the plasmon, is looked for only where the plasmon lies under 5 eV.", "Between 0.5 and 5 eV, a small sphere of it in water absorbs with its most prominent peak at 2.34 eV, where its cross-section for each volume is 29 μm² per μm³ and ε is −0.32 + 7.2i for the polarisation that absorbs most. By 5 eV that cross-section has risen further, to 47. The sphere's plasmon needs ε₁ near −3.5 and a small ε₂."]}, "run_times": {"this_property": ["r²SCAN single point with independent-particle optics (8 atoms, 500 k-points, 132 bands, k·p interpolation between the k-points): 87 s on 4 vCPUs (AMD EPYC)."]}}